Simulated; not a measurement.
{"formula": "LiBH4", "space_group": "P6_3mc", "property": "Raman spectrum", "method": {"name": "harmonic modes at Γ, from force constants, Born charges and Raman tensors by perturbation theory in r²SCAN, with Placzek's formula for a powder's areas at 532 nm and 300 K, off resonance", "program": "The DFT code, with our own scripts for the modes, their symmetries and their areas", "known_error": "In our tests on 40 insulators, half of 110 measured Raman lines were met within 1.4%, and nine in ten within 7%; none of those crystals had an imaginary mode at Γ."}, "notes": ["Strongest means of largest area. Widths aren't calculated, and a narrow line may stand taller.", "A mode whose frequency is imaginary or zero has no Raman strength.", "Only a few kinds of bond are examined in naming a mode's motion, so it may also stretch others.", "Polar modes are given at their transverse frequencies, with only the Raman area that is scattered within about 15 cm⁻¹ of those. Their longitudinal and oblique waves scatter at other frequencies, and are left out of the lines, the total and the shares.", "A negative frequency is an imaginary one.", "Stability away from Γ wasn't calculated.", "The remaining notes are on the crystal's structure and ground state.", "A real form can lie above another if it is made at high pressure or temperature. DFT can also misrank two forms, as r²SCAN puts rutile above anatase, and hcp Co above bcc.", "The gap in r²SCAN is typically 20 to 30% too narrow, by our tests."], "caution": "Some of these results are doubtful; see the notes after them.", "values": {"lines_allowed_by_symmetry": 15, "strongest_line_cm-1": null, "strongest_line_percent_of_area": null, "strongest_line_efficiency_1e-9_per_cm_per_sr": null, "total_efficiency_1e-9_per_cm_per_sr": null, "lines": [{"frequency_cm-1": -258, "symmetry": "E1", "area_percent_of_strongest": null, "kinetic_energy_and_motion": "H 97%; turns BH₄ groups"}, {"frequency_cm-1": -233, "symmetry": "E2", "area_percent_of_strongest": null, "kinetic_energy_and_motion": "H 99%; turns BH₄ groups"}, {"frequency_cm-1": 87, "symmetry": "E2", "area_percent_of_strongest": null, "kinetic_energy_and_motion": "B 46%, Li 35%, H 19%; shifts BH₄ groups"}, {"frequency_cm-1": 251, "symmetry": "A1", "area_percent_of_strongest": null, "kinetic_energy_and_motion": "Li 68%, B 22%"}, {"frequency_cm-1": 273, "symmetry": "E2", "area_percent_of_strongest": null, "kinetic_energy_and_motion": "Li 63%, B 28%"}, {"frequency_cm-1": 275, "symmetry": "E1", "area_percent_of_strongest": null, "kinetic_energy_and_motion": "Li 66%, B 24%"}, {"frequency_cm-1": 1069, "symmetry": "A1", "area_percent_of_strongest": null, "kinetic_energy_and_motion": "H 81%, B 19%; bends BH₄ groups"}, {"frequency_cm-1": 1090, "symmetry": "E2", "area_percent_of_strongest": null, "kinetic_energy_and_motion": "H 87%; bends BH₄ groups"}, {"frequency_cm-1": 1090, "symmetry": "E1", "area_percent_of_strongest": null, "kinetic_energy_and_motion": "H 87%; bends BH₄ groups"}, {"frequency_cm-1": 1327, "symmetry": "E2", "area_percent_of_strongest": null, "kinetic_energy_and_motion": "H 97%; bends BH₄ groups"}, {"frequency_cm-1": 1329, "symmetry": "E1", "area_percent_of_strongest": null, "kinetic_energy_and_motion": "H 97%; bends BH₄ groups"}, {"frequency_cm-1": 2428, "symmetry": "A1", "area_percent_of_strongest": null, "kinetic_energy_and_motion": "H 99%; stretches B–H symmetrically"}, {"frequency_cm-1": 2451, "symmetry": "E2", "area_percent_of_strongest": null, "kinetic_energy_and_motion": "H 90%; stretches B–H antisymmetrically"}, {"frequency_cm-1": 2451, "symmetry": "E1", "area_percent_of_strongest": null, "kinetic_energy_and_motion": "H 90%; stretches B–H antisymmetrically"}, {"frequency_cm-1": 2509, "symmetry": "A1", "area_percent_of_strongest": null, "kinetic_energy_and_motion": "H 92%; stretches B–H antisymmetrically"}], "optical_modes_by_where_symmetry_allows_them": {"Raman": "6E2", "Raman and infrared": "4A1 + 5E1", "neither Raman nor infrared": "A2 + 5B1 + B2"}, "mean_electronic_permittivity": 2.36}, "structure": {"cell": {"a": 4.186, "c": 7.231}, "sites": [["Li", "2b", "1/3", "2/3", 0], ["B", "2b", "1/3", "2/3", 0.5719], ["H", "2b", "1/3", "2/3", 0.7395], ["H", "6c", 0.1757, 0.8243, 0.5149]], "relaxed_in": "r²SCAN", "starting_structure": "a calculated one from the Materials Project"}, "ground_state": {"method": "r²SCAN", "program": "dft", "energy_above_hull_meV_per_atom": 35, "magnetic_order": "none"}, "notes_on_the_results": {"notes": ["By the unsettled areas, the line of largest area above 50 cm⁻¹, at 2428 cm⁻¹ and of symmetry A1, has an efficiency of 323 × 10⁻⁹ per cm and steradian, and 60% of the area of all the transverse lines above 50 cm⁻¹. Together, they have 542 × 10⁻⁹ per cm and steradian.", "No strongest line or area counts as a value, since the structure is unstable as calculated.", "In the vibration at 2428 cm⁻¹, with the largest move of an atom taken as 0.1 Å, the first-order changes of length include +0.03 to +0.10 Å for B–H (1.21 to 1.22 Å long) and −0.03 to 0.00 Å for Li–H (1.88 to 2.10 Å long, and changing most at 1.88).", "For the three strongest lines by the unsettled areas, the sites with at least 15% of the kinetic energy are: H2 (95%) in the A1 line at 2428 cm⁻¹; H2 (90%) in the E2 line at 2451 cm⁻¹; H1 (90%) in the A1 line at 2509 cm⁻¹. An element's sites are numbered in the structure's order.", "An imaginary frequency means that in r²SCAN the crystal would distort along that vibration. Moving the atoms along the vibration at 258i cm⁻¹ would lower the space group to Cc or Cm, or further, depending on how its components are combined.", "The remaining notes are on the crystal's structure and ground state.", "The crystal's relaxation moved far from the starting structure.", "The crystal lies 35 meV per atom above another structure of this formula, one from the Materials Project in space group Pnma."]}, "run_times": {"this_property": ["r²SCAN DFPT Γ-point phonons, permittivity and Born charges with their ground state (12 atoms, 144 k-points, further k-points of its own for the field's response): 14 s on 16 vCPUs (Intel Xeon).", "r²SCAN DFPT Raman tensors and χ⁽²⁾ with their ground state (12 atoms, 48 k-points, 196-point k-mesh for the density and further k-points of its own for the field's response): 9 s on 16 vCPUs (Intel Xeon).", "Together these used 6.1 vCPU-minutes."]}}